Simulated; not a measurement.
{"formula": "CaVO(AsO4)", "space_group": "P2_1", "property": "relaxed structure and formation energy", "method": {"name": "r²SCAN", "program": "dft", "known_error": "On oxides and halides in our tests, it missed measured formation enthalpies by 0.07 eV per atom and volumes by 1% on average. Its competing phases and elements may have used any of our builds. Put on one zero, their energies agreed within 0.13 meV per atom in nine of ten, but about one magnetic run in fifty ended in another state."}, "notes": ["The hull is built from a list of measured and predicted phases of these elements, in the same method. Most of those were relaxed by a learned potential and then loosely by DFT, which in a few left the potential's cell as it was.", "In our tests the cohesive energies of 22 transition metals missed by 0.4 eV per atom on average, and a compound carries its elements' errors in proportion.", "A label such as Ca1 counts that element's sites, in the structure's order.", "The formation energy is relative to fcc Ca, bcc V, black As (not its usual form) and O₂ molecules.", "r²SCAN can choose the wrong magnetic order, or give one to a crystal that really has none."], "caution": "Some of these results are doubtful; see the notes after them.", "structure": {"cell": {"a": 5.813, "b": 8.948, "c": 7.577, "beta": 89.85}, "sites": [["Ca", "2a", 0.2249, 0, 0.1554], ["Ca", "2a", 0.272, 0.8303, 0.6667], ["V", "2a", 0.0145, 0.6578, 0.2576], ["V", "2a", 0.508, 0.1667, 0.7554], ["As", "2a", 0.232, 0.462, 0.5998], ["As", "2a", 0.2691, 0.3595, 0.0946], ["O", "2a", -0.0003, 0.3488, 0.5792], ["O", "2a", 0.0153, 0.4494, 0.1251], ["O", "2a", 0.1647, 0.581, 0.7627], ["O", "2a", 0.2428, 0.2481, 0.9128], ["O", "2a", 0.2456, 0.7518, 0.1173], ["O", "2a", 0.2565, 0.0858, 0.6377], ["O", "2a", 0.2579, 0.5763, 0.4183], ["O", "2a", 0.3392, 0.2424, 0.2589], ["O", "2a", 0.4902, 0.3752, 0.622], ["O", "2a", 0.4936, 0.4801, 0.081]], "relaxed_in": "r²SCAN", "before_relaxation": {"source": "a calculated one from the Materials Project", "space_group": "P2_1", "cell": {"a": 6.011, "b": 9.02, "c": 7.678, "beta": 90.17}, "sites": [["Ca", "2a", 0.2233, 0, 0.1453], ["Ca", "2a", 0.2739, 0.8362, 0.6525], ["V", "2a", 0.0055, 0.6666, 0.2577], ["V", "2a", 0.4965, 0.1716, 0.7577], ["As", "2a", 0.2309, 0.4773, 0.6073], ["As", "2a", 0.2687, 0.3583, 0.1072], ["O", "2a", 0.003, 0.3595, 0.5897], ["O", "2a", 0.0179, 0.4496, 0.1344], ["O", "2a", 0.1628, 0.5939, 0.7722], ["O", "2a", 0.2402, 0.2427, 0.9249], ["O", "2a", 0.2455, 0.7509, 0.1259], ["O", "2a", 0.253, 0.084, 0.6313], ["O", "2a", 0.2585, 0.594, 0.4257], ["O", "2a", 0.3406, 0.2381, 0.2691], ["O", "2a", 0.4812, 0.3845, 0.6325], ["O", "2a", 0.4947, 0.4768, 0.091]]}}, "values": {"formation_energy_eV_per_atom": -2.357, "energy_above_hull_meV_per_atom": 111, "cohesive_energy_eV_per_atom": 5.34, "band_gap_eV": 0.34, "gap_is_direct": true, "least_direct_gap_eV": 0.34, "density_g_per_cm3": 4.15, "volume_Å3_per_atom": 12.32, "magnetic_order": "ferromagnetic", "kind_of_order_is_decided_in_this_method": false, "net_moment_μB_per_formula_unit": 2.0, "dimensions_of_bonding": 3, "is_polar": true, "nearest_neighbours_Å": {"As–O": 1.68, "V–O": 1.86, "Ca–O": 2.24}, "neighbours": {"Ca1 and Ca2": "8 O at 2.24 to 2.95 Å [more O from 3.49 Å]", "V1 and V2": "6 O at 1.86 to 2.14 Å [VO₆ octahedron, uneven bonds, angles 78 to 102°]", "As1 and As2": "4 O at 1.68 to 1.72 Å [AsO₄ tetrahedron, angles 103 to 116°]", "O1": "1 As at 1.70 Å, 1 V at 2.11 Å (As–O–V 117°) and 2 Ca at 2.45 and 2.75 Å", "O2, O9 and O10": "1 As at 1.70 Å, 1 V at 2.08 to 2.12 Å (As–O–V 118 to 120°) and 2 Ca at 2.43 to 2.71 Å", "O3 and O8": "1 As at 1.68 Å and 2 Ca at 2.40 to 2.46 Å", "O4 and O7": "1 As at 1.71 to 1.72 Å, 2 V at 2.01 to 2.14 Å and 1 Ca at 2.88 to 2.95 Å", "O5 and O6": "2 V at 1.86 to 1.91 Å (94 to 109° apart) and 1 Ca at 2.24 to 2.30 Å"}, "shortest_distances_of_other_pairs_Å": {"V–V": 2.78, "Ca–As": 3.24, "Ca–V": 3.38}, "lowest_mixture_of_other_formulas": [{"formula": "Ca2V2O7", "space_group": "P-1", "share_of_atoms": 0.688, "formation_energy_eV_per_atom": -3.016, "structure_is_from": "the Materials Project"}, {"formula": "As2O3", "space_group": "P2_1/c", "share_of_atoms": 0.312, "formation_energy_eV_per_atom": -1.265, "structure_is_from": "the Materials Project"}], "energy_above_that_mixture_meV_per_atom": 111}, "notes_on_the_results": {"notes": ["DFT reaches this structure both by itself and after a learned potential has taken the relaxation's first steps. No distortion of lower symmetry was looked for, except any that an order of spins or orbitals brings, so the crystal may be unstable against one.", "Through its 8 O, each Ca shares edges with 2 Ca, 4 V and 2 As, and corners with 2 Ca and 3 As. Through its 6 O, each V shares edges with 4 Ca and 2 V, and corners with 4 As. Through its 4 O, each As shares edges with 2 Ca, and corners with 3 Ca and 4 V.", "No other structure of this formula was found to lie lower.", "The magnetic order is undecided, since the lowest states are too close to rank with confidence.", "The band gap is direct, at the zone-boundary point k = (0.5, 0, 0.5). Both edges of the gap belong to the majority spin. The conduction bands are as low at the zone-boundary point k = (0.5, 0.5, 0.5), to within 0.01 eV. Here k is in the reciprocal axes of the conventional cell.", "Without a U, the gap in r²SCAN of a compound with moments on an open d shell can be several times too narrow."]}, "run_times": {"relaxation_and_ground_state": ["The learned potential PET-OMat, first guess at the structure, which DFT may not use (32 atoms): 9 s on 4 vCPUs (Intel Xeon).", "r²SCAN single point, 4 runs (32 atoms, spin-polarised): from 46 s (24 k-points) to 8.3 min (128 k-points) on 4 vCPUs, summing to 18 min.", "r²SCAN relaxation, 4 runs (32 atoms, spin-polarised): from 43 s (24 k-points, 6 steps) to 7.5 min (54 k-points, 17 steps) on 16 vCPUs, summing to 11 min.", "r²SCAN relaxation, 2 runs (spin-polarised): 9 s (32 atoms, 48 k-points, 9 steps) and 11 s (64 atoms, 24 k-points, 14 steps) on one H100 GPU.", "r²SCAN single point, 27 runs: from 12 s (32 atoms, 48 k-points, light settings) to 1.7 min (64 atoms, 64 k-points, spin-polarised) on 16 vCPUs (AMD EPYC), summing to 19 min.", "r²SCAN relaxation, 3 runs (spin-polarised): from 1.7 min (32 atoms, 48 k-points, 7 steps) to 2.0 min (64 atoms, 30 k-points, 7 steps) on 16 vCPUs (AMD EPYC), summing to 5.7 min.", "r²SCAN single point with band energies (32 atoms, 120 k-points, bands at 123 k-points, spin-polarised): 8 s on one H100 GPU.", "r²SCAN single point with band energies (32 atoms, 120 k-points, bands at 29 k-points, spin-polarised): 2.7 min on 4 vCPUs (AMD EPYC 9R45).", "Together these used 11 vCPU-hours and 28 s of an H100."]}}